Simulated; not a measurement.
{"molecule": "ZrO(OH)", "what": "The cross section and rate for the ionisation of hydroxooxozirconium by electrons, with its polarisability, in the gas", "formula": "HO2Zr", "ligands": {"OH": "hydroxo"}, "about": "Each species is calculated as one molecule in vacuum, in its lowest form found. Molecules are chosen to fill series, and some have never been made.", "series": ["The ions of MO(OH), in the gas", "The ions of Zr(O)X, in the gas", "The ions of ZrO(OH)ₙ, in the gas"], "method": {"structure": "The lowest form found of the neutral, a doublet, from starts that the learned potential OrbMol-v2 proposed. It was relaxed in ωB97X-D3(BJ), in PySCF.", "cross_section": "The binary-encounter-Bethe (BEB) model of Kim and Rudd (Phys. Rev. A 50, 3954), a formula with no fitted constant, on the binding and kinetic energies of Hartree–Fock orbitals from PySCF 2.15.1. Those are in def2-TZVP. The level with the largest share (97%) of the orbital that ωB97X-D3(BJ)'s ion lacks is moved to ωB97M-V's vertical ionisation energy, as is any that lies above that, and the others keep Hartree–Fock's energies, which are often too deep. The rates depend strongly on those levels, so they're rougher than the peak. It's the total over all the ions that a collision gives, but leaves out excitation followed by autoionisation. Orbitals of like energies are listed together. Atoms beyond Ne have that basis uncontracted, and SBKJC core potentials, after Huo and Kim (Chem. Phys. Lett. 319, 576). Ionisation from those cores is left out.", "on_G₀W₀'s_levels": "The same sum, on ωB97X-D3(BJ)'s orbitals in that basis, with their binding energies from PySCF's G₀W₀ (density-fitted, by analytic continuation), and with no level moved. Each estimates a band of the photoelectron spectrum, without spin–orbit coupling, though beyond about 20 eV a real band often breaks up into satellites. Levels that DFT puts deeper than 40 eV only keep DFT's energies, and are marked so. A level's make-up is Löwdin's, in the free atoms' orbitals. Each spin has levels of its own, which only roughly stand for the ion's multiplets.", "dipole_and_polarisability": "ωB97M-V without its VV10 term, in PySCF, with all electrons in x2c-TZVPPall and diffuse functions. The polarisability is the electronic part alone, from the dipole in small static fields."}, "checks_against_measurements": ["On 1 measured peak cross section of a transition metal's compound, BEB on Hartree–Fock's levels is off by 0.30 Å² (2.0%), but that is too few to judge. BEB on G₀W₀'s levels is off by 9.7%.", "The rates, and the cross sections away from the peak, aren't checked.", "On 23 measured first photoelectron bands of transition metals' compounds (mostly closed shells), G₀W₀ is off by a mean of 0.25 eV (2.6%) and at most 0.7 eV, which passes the limit of 5% that was set beforehand. Their deeper levels aren't checked.", "On 16 measured polarisabilities (of hydrides, halides, three metallocenes and OsO4), ωB97M-V is off by a mean of 0.31 Å³ (3.6%), which passes the limit of 6% that was set beforehand, as do its trends. It had no case like this one, so this counts as unchecked."], "vertical_ionisation_energy_eV": {"ωB97M-V": 6.7, "PBE0-D3(BJ)": 6.8, "r²SCAN-D4": 6.75, "B2GP-PLYP-D3(BJ)": 6.69, "CCSD(T)": 6.72}, "Hartree–Fock_orbitals_[binding_eV,kinetic_eV,electrons]": [[7.0, 12.9, 1, "moved to the ionisation energy"], [12.4, 51.8, 2], [12.7, 61.0, 3], [12.8, 53.3, 1], [13.9, 55.1, 2], [14.3, 57.7, 2], [18.4, 53.9, 2], [30.9, 80.1, 2], [34.9, 73.6, 2], [42.1, 41.6, 3], [43.1, 42.1, 2], [43.9, 42.1, 1], [69.5, 27.6, 2], [558.7, 794.5, 4]], "BEB_cross_section_Å²": {"8 eV": 0.379, "10 eV": 0.917, "12 eV": 1.33, "15 eV": 2.23, "20 eV": 3.83, "30 eV": 5.84, "50 eV": 7.42, "70 eV": 7.84, "100 eV": 7.74, "200 eV": 6.35, "500 eV": 3.87, "1000 eV": 2.38}, "its_peak": {"eV": 78, "Å²": 7.87}, "BEB_rate_coefficient_for_Maxwellian_electrons_m³_per_s": {"kT = 2 eV": {"value": 9.7e-16, "with_the_methods'_highest_and_lowest_ionisation_energies": [9.1e-16, 9.8e-16]}, "kT = 3 eV": {"value": 4.3e-15, "with_the_methods'_highest_and_lowest_ionisation_energies": [4.1e-15, 4.3e-15]}, "kT = 5 eV": {"value": 1.8e-14, "with_the_methods'_highest_and_lowest_ionisation_energies": [1.7e-14, 1.8e-14]}, "kT = 10 eV": {"value": 6.7e-14, "with_the_methods'_highest_and_lowest_ionisation_energies": [6.5e-14, 6.7e-14]}}, "on_G₀W₀'s_levels": {"G₀W₀_levels_[binding_eV,kinetic_eV,electrons,make-up]": [[6.8, 16.3, 1, "64% Zr 5s, 25% Zr 4d"], [10.9, 64.9, 2, "84% O 2p"], [11.3, 54.8, 4, "79% O 2p"], [12.2, 55.7, 2, "87% O 2p"], [12.5, 57.9, 2, "82% O 2p"], [16.6, 55.6, 2, "70% O 2p"], [25.7, 82.6, 2, "78% O 2s"], [30.0, 74.8, 2, "71% O 2s"], [37.5, 41.2, 4, "94% Zr 4p"], [38.0, 41.2, 2, "90% Zr 4p"], [60.8, 27.7, 2, "97% Zr 4s", "DFT's"], [522.3, 793.9, 4, "100% O 1s", "DFT's"]], "BEB_cross_section_Å²": {"8 eV": 0.301, "10 eV": 0.774, "12 eV": 1.32, "15 eV": 2.67, "20 eV": 4.55, "30 eV": 6.81, "50 eV": 8.67, "70 eV": 9.14, "100 eV": 8.98, "200 eV": 7.32, "500 eV": 4.42, "1000 eV": 2.71}, "its_peak": {"eV": 76, "Å²": 9.16}, "BEB_rate_coefficient_for_Maxwellian_electrons_m³_per_s": {"kT = 2 eV": 9.1e-16, "kT = 3 eV": 4.4e-15, "kT = 5 eV": 2e-14, "kT = 10 eV": 7.7e-14}, "agreement": "Its first level, at 6.80 eV, is 1% above ωB97M-V's vertical ionisation energy. Its peak is 16% above that on Hartree–Fock's levels, and its rate at kT = 3 eV is 3% above theirs."}, "in_ωB97M-V": {"dipole_moment_D": 3.04, "mean_polarisability_Å³": 15.0}, "atoms_in_ωB97X-D3(BJ)_Å": "Zr 0.000 0.000 0.000; O 0.761 1.037 -1.159; O 0.615 -1.824 -0.242; H 1.224 -2.256 -0.842", "run_times": ["ωB97X-D3(BJ) relaxations of a neutral species, with its vibrations, and its single points in four functionals and with spin–orbit coupling, and its ions at that structure, its Hartree–Fock orbitals and its dipole in small fields, in PySCF (4 atoms): 275 s on 4 vCPUs (Intel Xeon).", "ωB97X-D3(BJ) single points of a neutral and its cation, with the neutral's Hartree–Fock orbitals and G0W0 levels, in PySCF (4 atoms): 21 s on 4 vCPUs (Intel Xeon)."]}